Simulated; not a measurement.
{"formula": "Rb2LiYF6", "space_group": "Fm-3m", "property": "refractive index and optical absorption", "method": {"name": "r²SCAN by independent particles, moved to HSE06's gap, without excitons, local fields, phonons or spin–orbit coupling", "program": "dft", "known_error": "In our tests on 54 crystals with direct gaps over 1.2 eV, it missed the refractive index measured below the gap by 3% on average, while Abbe numbers were about a quarter too high, and absorption near the edge was often only half the measured."}, "notes": ["The onsets rest on HSE06's gap, which is too narrow in such halides, and leave out excitons, which lower a real edge and so take back part of that error. In our tests on five, that gap lay from 1.5 eV under the measured edge of absorption to 0.3 above it.", "The remaining notes are on the crystal's structure and ground state.", "The gap of a halide in r²SCAN is typically 25 to 35% too narrow, by our tests."], "structure": {"cell": {"a": 8.528}, "sites": [["Rb", "8c", 0.25, 0.25, 0.25], ["Li", "4a", 0, 0, 0], ["Y", "4b", 0.5, 0.5, 0.5], ["F", "24e", 0.2459, 0, 0]], "relaxed_in": "r²SCAN", "starting_structure": "a calculated one from the Materials Project"}, "values": {"refractive_index_at_long_wavelengths": 1.47, "electronic_permittivity": 2.16, "refractive_index_at_589_nm": 1.48, "abbe_number": 100, "onset_of_direct_absorption_at_1_per_μm_eV": 9.52, "onset_above_band_gap_eV": 0.17, "onset_of_direct_absorption_at_10_per_μm_eV": 10.29, "direct_absorption_at_589_nm_per_μm": 0, "efficiency_of_an_ideal_solar_cell_0.5_μm_thick_by_direct_absorption_percent": 0.0}, "ground_state": {"method": "r²SCAN", "program": "dft", "energy_above_hull_meV_per_atom": 30, "magnetic_order": "none"}, "notes_on_the_results": {"notes": ["Every transition is moved up by 1.25 eV, which makes the least direct gap 9.35 eV, as in HSE06. That is also its band gap.", "The transition across r²SCAN's least direct gap, at Γ, is forbidden or nearly so: its Kane energy 2|p|²/m is under 0.01 eV. The first transition at that point whose mean Kane energy is 1 eV or more lies 0.16 eV higher.", "Up to 16 eV, the mean ε₂, smoothed by 0.1 eV, has peaks of 3.2 at 10.7 eV, 3.6 at 12.8 eV and 2.0 at 15.2 eV."]}, "run_times": {"this_property": ["HSE06 single point with band energies (10 atoms, 3×3×3 k-mesh, bands at 3 k-points): 5 s on 16 vCPUs (Intel Xeon Platinum 8488C).", "r²SCAN single point with independent-particle optics (10 atoms, 5×5×5 k-mesh, 82 bands, k·p interpolation between the k-points): 26 s on 4 vCPUs (Intel Xeon).", "r²SCAN single point with independent-particle optics (10 atoms, 5×5×5 k-mesh, 1 k-point for the optics, 32 empty bands): 7 s on 4 vCPUs (Intel Xeon).", "Together these used 3.5 vCPU-minutes."]}}